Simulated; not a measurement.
{"reaction": "WO2Br2 + SiH4 → WO2HBr + SiH3Br", "what": "Exchange of Br in dibromodioxotungsten with SiH4, giving the hydride and SiH3–Br, in the gas", "about": "Each species is calculated as one uncharged molecule in vacuum, in its lowest form found, whatever its form in a real solid, liquid or vapour. Molecules are chosen to fill series, and some have never been made.", "series": ["Exchange of X in WO2X2 with SiH4, giving the hydride and SiH3–X, in the gas", "Exchange of Br in WO2Br2 with a co-reactant, in the gas"], "method": {"program": "The DFT code, in Gaussian basis sets, with all electrons and scalar relativity (X2C).", "structures": "Shapes, conformers and spins were searched with the learned potential OrbMol-v2. The lowest few of each spin were then relaxed in PBE0-D3(BJ), which also gave the harmonic vibrations. That used x2c-TZVPPall on C and H, and the energies' basis on other atoms.", "energies": "Single points on those structures, each with a search for lower electronic states, in x2c-TZVPPall (quadruple zeta from K on) with added diffuse functions, and with no counterpoise correction. Open shells are unrestricted, and so is a singlet where that lowers it. Each species has the spin that is lowest in ωB97M-V, which is the main method. ωB97M(2) is a double hybrid.", "CCSD(T)": "On restricted Hartree–Fock orbitals, in x2c-TZVPPall, plus MP2's change on going to x2c-QZVPPall with added diffuse functions. Hf to Hg instead have cc-pwCVTZ-PP and cc-pwCVQZ-PP, with core potentials. The valence is correlated, with any shells just under it, and the rest is frozen. It isn't extrapolated to a complete basis.", "thermal_terms": "An ideal gas at 1 bar, of rigid rotors with PBE0-D3(BJ)'s unscaled harmonic vibrations. The entropy of modes under about 100 cm⁻¹ is damped by Grimme's formula. Only one conformer counts, so entropies and free energies of floppy molecules are rough. All the methods share these terms, and the spin–orbit shift.", "charges_and_bond_orders": "Intrinsic charges and spin populations come from the DFT code's own form of intrinsic atomic orbitals, and bond orders are Wiberg–Mayer indices in similar orbitals.", "spin_orbit_coupling": "Its shift is that of self-consistent two-component PBE0, in a triple-zeta basis with spin–orbit core potentials on heavy atoms. A light degenerate radical has its first-order lowering instead, and a free F, Cl or Br atom has its hydride's shift plus that lowering (an atom's from the DFT code's built-in PBE atom)."}, "check_against_measurements": "This reaction counts as unchecked, as the check had too few cases like it. On 30 measured exchange enthalpies (nearly all the mean, per ligand, of replacing all of a centre's halides, methyls or hydrides with HF or water), ωB97M-V is off by a mean of 5 kJ/mol (11%), and passes the marks that were set beforehand.", "check_of_the_search": "Of 139 random reactions that were searched again, with 2.5 times the effort and other random starts, 0 of 263 species and 2 of 32 saddles came out over 4 kJ/mol lower. The largest fall in a barrier was 41 kJ/mol (13%). The reaction enthalpies moved by a mean of 0.1 kJ/mol (0.04%). That leaves out 1 whose repeat hadn't ended.", "products_less_reactants": {"enthalpy_at_298_K_kJ_per_mol": {"ωB97M-V": 42.2, "PBE0-D3(BJ)": 49.8, "r²SCAN-D4": 57.3, "ωB97M(2)": 54.4, "CCSD(T)": 52.5}, "agreement": "The 5 values agree on its sign. They span 15 kJ/mol, or 36% of ωB97M-V's.", "its_parts_kJ_per_mol": {"ωB97M-V electronic energy": 42.3, "spin–orbit shift": -0.1, "PBE0-D3(BJ) zero-point energy": 2.5, "heating to 298 K": -2.5}, "PBE0-D3(BJ)_entropy_at_298_K_J_per_mol_K": 26, "ωB97M-V_Gibbs_energy_at_1_bar_kJ_per_mol": {"298 K": 35, "500 K": 29, "700 K": 23}, "D3(BJ)_dispersion's_part_of_PBE0's_value_kJ_per_mol": 2.1}, "barrier": {"path": "One step, in the reactant's spin, in which one molecule of silane passes a hydrogen to the centre and takes the ligand, through a four-membered ring. No other mechanism was searched, and one may be faster.", "search": "It's the lowest found in 16 tries with the learned potential OrbMol-v2, refined in PBE0-D3(BJ). It was followed downhill to both sides in PBE0-D3(BJ) too.", "check_against_measurements": "This kind of step is unchecked, as the check had no such case. A check on 9 measured activation energies (of β-hydride elimination from alkyls of B, Al and Ga, and of the decay of SiH4, Si2H6 and GeH4) missed its marks, as only 5 gave a saddle in PBE0. With ωB97M-V added for such saddles, 9 of the same cases give one, and ωB97M-V is off by a mean of 10 kJ/mol (6.3%), and most on Si2H6, whose saddle lies under its products. Its changes between like molecules are 83% off, and too few are clear for a verdict.", "from_the_separate_reactants_to_the_saddle_without_tunnelling": {"enthalpy_at_298_K_kJ_per_mol": {"ωB97M-V": 107.2, "PBE0-D3(BJ)": 96.6, "r²SCAN-D4": 104.7, "ωB97M(2)": 108.4, "CCSD(T)": 109.9}, "agreement": "The 5 values agree on its sign. They span 13 kJ/mol, or 12% of ωB97M-V's.", "its_parts_kJ_per_mol": {"ωB97M-V electronic energy": 103.6, "spin–orbit shift": 0.6, "PBE0-D3(BJ) zero-point energy": 5.7, "heating to 298 K": -2.6}, "PBE0-D3(BJ)_entropy_at_298_K_J_per_mol_K": -137, "ωB97M-V_Gibbs_energy_at_1_bar_kJ_per_mol": {"298 K": 148, "500 K": 177, "700 K": 207}, "D3(BJ)_dispersion's_part_of_PBE0's_value_kJ_per_mol": -14.1}, "saddle_in_PBE0-D3(BJ)": {"imaginary_wavenumber_cm⁻¹": 267, "breaking": [{"bond": "Si–H", "length_Å": 1.697, "order": 0.41}, {"bond": "W–Br", "length_Å": 2.641, "order": 0.49}], "forming": [{"bond": "W–H", "length_Å": 1.805, "order": 0.38}, {"bond": "Br–Si", "length_Å": 2.568, "order": 0.43}], "moving_hydrogen's_intrinsic_charge_e": -0.21, "centre's_intrinsic_charge_e": 1.55, "atoms_Å": "W 0.000 0.000 0.000; O 0.839 -0.588 -1.344; O 0.954 1.176 0.752; Br -1.835 -1.442 1.237; Br -1.901 1.222 -0.904; Si 0.336 -2.710 1.759; H 0.783 -1.227 1.067; H 0.412 -3.509 0.523; H -0.469 -3.357 2.821; H 1.674 -2.514 2.382"}}, "rates": {"method": "Transition-state theory for this one path, with no tunnelling or recrossing, for a free precursor molecule in 100 Pa of the co-reactant. It's capped where the step or its reverse would outrun the collisions of hard spheres 5 Å across. It's the forward rate alone, in the high-pressure limit, so a small molecule at a reactor's pressure can be far slower, and a surface far faster. The rates aren't checked against measurements, and an error of 10 kJ/mol changes one 8-fold at 300 °C. The methods share their entropies, whose error can be tenfold too, and isn't in the spread.", "200 °C": {"log10_of_the_rate_per_s": {"ωB97M-V": -9.2, "PBE0-D3(BJ)": -8.0, "r²SCAN-D4": -8.9, "ωB97M(2)": -9.3, "CCSD(T)": -9.5}, "spread_across_methods_in_powers_of_ten": 1.5, "in_ωB97M-V": {"set_by": "the saddle", "ΔH_kJ_per_mol": 108, "log10_of_the_prefactor_of_exp(−ΔH/RT)_per_s": 2.8}}, "300 °C": {"log10_of_the_rate_per_s": {"ωB97M-V": -7.1, "PBE0-D3(BJ)": -6.1, "r²SCAN-D4": -6.8, "ωB97M(2)": -7.2, "CCSD(T)": -7.3}, "spread_across_methods_in_powers_of_ten": 1.2, "in_ωB97M-V": {"set_by": "the saddle", "ΔH_kJ_per_mol": 108, "log10_of_the_prefactor_of_exp(−ΔH/RT)_per_s": 2.8}}, "400 °C": {"log10_of_the_rate_per_s": {"ωB97M-V": -5.6, "PBE0-D3(BJ)": -4.8, "r²SCAN-D4": -5.4, "ωB97M(2)": -5.7, "CCSD(T)": -5.8}, "spread_across_methods_in_powers_of_ten": 1.0, "in_ωB97M-V": {"set_by": "the saddle", "ΔH_kJ_per_mol": 109, "log10_of_the_prefactor_of_exp(−ΔH/RT)_per_s": 2.9}}}, "species": [{"species": "WO2Br2", "name": "dibromodioxotungsten", "formula": "Br2O2W", "spin": "singlet", "starts_relaxed": {"by the learned potential": 16, "by DFT, until clearly higher": 3}, "in_PBE0-D3(BJ)": {"bonds_to_the_centre": [{"ligand": "O", "count": 2, "distances_Å": {"W–O": 1.686}, "bond_order": 1.85, "relaxed_force_constant_N_per_m": 932, "ligand's_intrinsic_charge_e": -0.52}, {"ligand": "Br", "count": 2, "distances_Å": {"W–Br": 2.392}, "bond_order": 0.93, "relaxed_force_constant_N_per_m": 258, "ligand's_intrinsic_charge_e": -0.27}], "angles_degrees": {"Br–W–Br": [113], "Br–W–O": [109], "O–W–O": [107]}, "centre's_charge_e": {"intrinsic": 1.58, "Bader": 2.58}, "dipole_moment_D": 2.22, "highest_filled_level_eV": -9.36, "orbital_gap_eV": 5.98, "zero_point_energy_kJ_per_mol": 22.0, "entropy_at_298_K_J_per_mol_K": 365, "strongest_harmonic_infrared_bands_[cm⁻¹,km/mol]": [[262, 6], [315, 60], [371, 6], [1023, 151], [1070, 102]], "atoms_Å": "W 0.000 0.000 0.000; O 1.250 -0.894 -0.693; O 0.546 1.590 0.128; Br -0.452 -0.852 2.189; Br -1.901 -0.059 -1.450"}}, {"species": "SiH4", "name": "silane", "formula": "H4Si", "smiles": "[SiH4]", "spin": "singlet"}, {"species": "WO2HBr", "name": "bromohydridodioxotungsten", "formula": "HBrO2W", "spin": "singlet", "starts_relaxed": {"by the learned potential": 16, "by DFT, until clearly higher": 3}, "in_PBE0-D3(BJ)": {"bonds_to_the_centre": [{"ligand": "O", "count": 2, "distances_Å": {"W–O": 1.686}, "bond_order": 1.88, "relaxed_force_constant_N_per_m": 936, "ligand's_intrinsic_charge_e": -0.53}, {"ligand": "H", "count": 1, "distances_Å": {"W–H": 1.709}, "bond_order": 0.8, "relaxed_force_constant_N_per_m": 243, "ligand's_intrinsic_charge_e": -0.21}, {"ligand": "Br", "count": 1, "distances_Å": {"W–Br": 2.396}, "bond_order": 0.92, "relaxed_force_constant_N_per_m": 253, "ligand's_intrinsic_charge_e": -0.3}], "angles_degrees": {"Br–W–H": [113], "Br–W–O": [114], "H–W–O": [103], "O–W–O": [108]}, "centre's_charge_e": {"intrinsic": 1.57, "Bader": 2.53}, "dipole_moment_D": 2.37, "highest_filled_level_eV": -9.49, "orbital_gap_eV": 6.04, "zero_point_energy_kJ_per_mol": 38.5, "entropy_at_298_K_J_per_mol_K": 333, "strongest_harmonic_infrared_bands_[cm⁻¹,km/mol]": [[161, 13], [265, 18], [1029, 170], [1078, 92], [2048, 62]], "atoms_Å": "W 0.000 0.000 0.000; O 1.283 -0.941 -0.557; O 0.568 1.564 0.273; H -0.250 -0.595 1.582; Br -1.974 -0.116 -1.353"}}, {"species": "SiH3Br", "name": "bromosilane", "formula": "H3BrSi", "spin": "singlet", "starts_relaxed": {"by the learned potential": 16, "by DFT, until clearly higher": 3}, "in_PBE0-D3(BJ)": {"bonds_to_the_centre": [{"ligand": "H", "count": 3, "distances_Å": {"Si–H": 1.48}, "bond_order": 0.94, "relaxed_force_constant_N_per_m": 290, "ligand's_intrinsic_charge_e": -0.11}, {"ligand": "Br", "count": 1, "distances_Å": {"Si–Br": 2.217}, "bond_order": 0.96, "relaxed_force_constant_N_per_m": 234, "ligand's_intrinsic_charge_e": -0.28}], "angles_degrees": {"Br–Si–H": [108], "H–Si–H": [111]}, "centre's_charge_e": {"intrinsic": 0.62, "Bader": 2.69}, "dipole_moment_D": 1.25, "highest_filled_level_eV": -8.46, "orbital_gap_eV": 7.8, "zero_point_energy_kJ_per_mol": 67.2, "entropy_at_298_K_J_per_mol_K": 263, "strongest_harmonic_infrared_bands_[cm⁻¹,km/mol]": [[428, 40], [921, 284], [942, 96], [2240, 58], [2255, 161]], "atoms_Å": "Si 0.000 0.000 0.000; H -0.192 -1.029 -1.046; H -1.290 0.641 0.340; H 0.618 -0.595 1.205; Br 1.367 1.556 -0.791"}}], "run_times": ["search over shapes, conformers and spins, with the learned potential OrbMol-v2, 4 runs (5 atoms): 10 to 17 s each on 4 vCPUs (AMD EPYC).", "PBE0-D3(BJ) relaxations and vibrations, in the DFT code, 4 runs (5 atoms): 10 to 530 s each on 4 vCPUs (AMD EPYC).", "single points in four functionals, with PBE0's charges and bond orders, in the DFT code, 4 runs (5 atoms): 12 to 110 s each on 4 vCPUs (AMD EPYC).", "PBE0 single points without and with spin–orbit coupling, in the DFT code, 5 runs (5 to 10 atoms): 2 to 18 s each on 4 vCPUs (AMD EPYC).", "CCSD(T) in a triple-zeta basis, and MP2 in a quadruple-zeta one, in the DFT code, 3 runs (5 to 10 atoms): 22 to 234 s each on 16 vCPUs (AMD EPYC).", "CCSD(T) in a triple-zeta basis, and MP2 in a quadruple-zeta one, in the DFT code, 2 runs (5 atoms): 5 to 7 s each on 4 vCPUs (AMD EPYC).", "search for the saddle point, with the learned potential OrbMol-v2 (10 atoms): 174 s on 4 vCPUs (AMD EPYC).", "PBE0-D3(BJ) saddle search and vibrations, in the DFT code (10 atoms): 823 s on 8 vCPUs (AMD EPYC).", "single points in four functionals, with PBE0's charges and bond orders, in the DFT code (10 atoms): 123 s on 8 vCPUs (AMD EPYC)."]}